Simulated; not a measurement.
{"formula": "K2(N3)Cl", "space_group": "P4/mbm", "property": "relaxed structure and formation energy", "method": {"name": "r²SCAN", "program": "dft", "known_error": "On compounds other than oxides and halides in our tests, it missed measured formation enthalpies by 0.06 eV per atom and volumes by 1.6% on average. Its competing phases and elements may have used any of our builds. Put on one zero, their energies agreed within 0.13 meV per atom in nine of ten, but about one magnetic run in fifty ended in another state."}, "notes": ["A learned potential took the relaxation's first steps, and DFT finished it. No distortion of lower symmetry was looked for, except any that an order of spins or orbitals brings, so the crystal may be unstable against one.", "The hull is built from a list of measured and predicted phases of these elements, in the same method. Most of those were relaxed by a learned potential and then loosely by DFT, which in a few left the potential's cell as it was.", "A label such as N1 counts that element's sites, in the structure's order.", "The formation energy is relative to bcc K, N₂ molecules and Cl₂ molecules.", "Our list of phases has no other structure of this formula, so none was compared.", "r²SCAN makes azides too stable beside N₂. In our tests without dispersion, 11 metal azides all came out below their measured formation enthalpies (Gray and Waddington, 1956, Proc. R. Soc. Lond. A 235, 106), by 0.5 to 1.1 eV for each N₃ group. So an azide can seem stable though the real one would release energy by giving off N₂.", "The gap in r²SCAN is typically 20 to 30% too narrow, by our tests."], "values": {"formation_energy_eV_per_atom": -0.846, "energy_above_hull_meV_per_atom": 27, "cohesive_energy_eV_per_atom": 3.74, "band_gap_eV": 4.41, "gap_is_direct": true, "least_direct_gap_eV": 4.41, "density_g_per_cm3": 2.14, "volume_Å3_per_atom": 20.12, "magnetic_order": "none", "dimensions_of_bonding": 3, "is_polar": false, "nearest_neighbours_Å": {"N–N": 1.17, "K–N": 2.9, "K–Cl": 3.38}, "neighbours": {"K": "4 N at 2.90 Å and 4 Cl at 3.38 Å [4 more N at 3.43 Å]", "N1": "2 N at 1.17 Å (180° apart)", "N2": "1 N at 1.17 Å and 4 K at 2.90 Å", "Cl": "8 K at 3.38 Å"}, "shortest_distances_of_other_pairs_Å": {"K–K": 3.52}, "lowest_mixture_of_other_formulas": [{"formula": "KN3", "space_group": "I4/mcm", "share_of_atoms": 0.667, "formation_energy_eV_per_atom": -0.191, "structure_is_from": "the Materials Project"}, {"formula": "KCl", "space_group": "Fm-3m", "share_of_atoms": 0.333, "formation_energy_eV_per_atom": -2.238, "structure_is_from": "the Materials Project"}], "energy_above_that_mixture_meV_per_atom": 27}, "structure": {"cell": {"a": 5.775, "c": 7.239}, "sites": [["K", "4e", 0, 0, 0.2431], ["N", "2c", 0, 0.5, 0.5], ["N", "4h", 0.1437, 0.6437, 0.5], ["Cl", "2d", 0, 0.5, 0]], "relaxed_in": "r²SCAN", "before_relaxation": {"source": "a calculated one, made by putting other elements into a structure from the Materials Project or the Crystallography Open Database and relaxing it with the learned potential PET-OMat", "space_group": "P4/mbm", "cell": {"a": 5.908, "c": 7.37}, "sites": [["K", "4e", 0, 0, 0.2472], ["N", "2c", 0, 0.5, 0.5], ["N", "4h", 0.142, 0.642, 0.5], ["Cl", "2d", 0, 0.5, 0]]}}, "notes_on_the_results": {"notes": ["No moments survive from a start with parallel spins.", "The band gap is direct, at Z."]}, "run_times": {"relaxation_and_ground_state": ["The learned potential PET-MAD, first guess at the structure, which DFT may not use (12 atoms): 13 s on 4 vCPUs (Intel Xeon).", "r²SCAN single point, 2 runs (12 atoms): 14 s (150 k-points) and 15 s (36 k-points, spin-polarised) on 4 vCPUs (Intel Xeon).", "r²SCAN relaxation (12 atoms, 36 k-points, 4 steps): 16 s on 4 vCPUs (Intel Xeon).", "r²SCAN single point with band energies, 2 runs (12 atoms, 36 k-points): 6 s (bands at 4 k-points) and 12 s (bands at 47 k-points) on 4 vCPUs (Intel Xeon).", "Together these used 5.1 vCPU-minutes."]}}